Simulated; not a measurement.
{"formula": "Zr2Ta3Ir", "space_group": "P6_3/mmc", "property": "surface energy and work function", "of": {"face": "(1 0 -1 0)", "termination": "Zr2Ta, with 2 Ta at 0.80 Å beneath it as cut"}, "method": {"name": "r²SCAN on a slab", "program": "dft", "known_error": "In our r²SCAN tests, work functions were 0.2 eV too low on average and up to 0.7 (37 faces of 16 crystals), and five elements' mean surface energies within 21% of measurement; compounds' are untested."}, "notes": ["The surface stress is rough: in our test on one face of a metal, it went from 0.8 to 1.9 N/m with the mesh and the thickness.", "The cut breaks 24.9 Zr–Ta (3.11 to 3.24 Å), 8.3 Ta–Ta (2.75 Å), 8.3 Zr–Ir (3.25 Å) and 8.3 Zr–Zr (3.37 Å) bonds per nm², for the two new faces together.", "The slab is bare and stoichiometric. A learned potential (PET-OMat) chose its cut and starting positions, from which r²SCAN relaxed it. A reconstruction may have been missed, and no other thickness was tried.", "The values leave out spin–orbit coupling."], "values": {"surface_energy_J_per_m2": 2.52, "work_function_eV": 3.88, "tensile_surface_stress_averaged_over_directions_N_per_m": 2.2, "outer_atoms_move_out_from_slab_middle_A": {"Zr": -0.23, "Ta": -0.1}}, "structure": {"cell": {"a": 5.564, "c": 8.651}, "sites": [["Zr", "4f", "1/3", "2/3", 0.0587], ["Ta", "6h", 0.8315, 0.663, 0.25], ["Ir", "2a", 0, 0, 0]], "relaxed_in": "r²SCAN", "starting_structure": "a guess, made by putting other elements into another crystal's structure, and relaxing or resizing it with learned potentials", "slab": {"atoms": 36, "thickness_A": 14.5, "surface_cell": {"a": 5.56, "b": 8.65, "gamma": 90.0}}}, "ground_state": {"method": "r²SCAN", "program": "dft", "energy_above_hull_meV_per_atom": 0, "magnetic_order": "none"}, "notes_on_the_results": {"notes": ["Another cut of this face gives 2.67 J/m²."]}, "run_times": {"this_property": ["The learned potential PET-OMat, first guess at the structure, which DFT may not use (12 atoms): 12 s on 4 vCPUs (AMD EPYC).", "The learned potential PET-OMat, screening and relaxations of candidate slabs, 4 runs (at most 112 atoms): from 41 s to 2.6 min (both of those: 1 face) on 16 vCPUs, summing to 6.3 min.", "r²SCAN relaxation in a fixed cell, 7 runs (cell with vacuum): from 34 s (24 atoms, 49 k-points, 6 steps) to 7.3 min (72 atoms, 16 k-points, 8 steps) on 16 vCPUs (Intel Xeon), summing to 20 min.", "r²SCAN single point, 12 runs: from 30 s (12 atoms, 980 k-points) to 3.7 min (36 atoms, 60 k-points, cell with vacuum) on 16 vCPUs (Intel Xeon), summing to 24 min.", "r²SCAN single point (12 atoms, 800 k-points): 31 s on 4 vCPUs (Intel Xeon).", "Together these used 13 vCPU-hours.", "These runs were for 7 cuts of its faces together."]}}